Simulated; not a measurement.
{"material": "amorphous SiO₂/largely crystalline HfO₂ with an oxide layer of 75% Sc and 25% Ta", "family": "dipole layers between amorphous silica and largely crystalline hafnia", "design": {"dopant": "Ta", "codopant": "Sc", "share": 75}, "added_cations_1e14_per_cm2": {"Sc": 5.44, "Ta": 1.81}, "method": "Learned potentials made this structure. NEP89 quenched the two films, and PET-MAD relaxed them, and then, with every mass set to 25 u, melted the middle of the stack at 5000 K, held it at 3200 K for 4.5 ps, cooled it to 1400 K in 9 ps and then to 100 K, and relaxed it. r²SCAN at 500 eV (PAW, Γ point, dipole correction) then relaxed it for up to 12 steps, towards 0.12 eV/Å. Atoms tagged 0 stayed where the potentials put them, and those tagged 2 moved as one body. The undoped stacks' and crystalline oxides' values were calculated beforehand in the DFT code, with the same PAW files. A threshold shift is the vacuum step of a blank, which is the same stack with a layer of HfO₂, less this stack's.", "check_against_measurements": "This method missed its check: for six elements, differences between mean shifts were 0.32 V off, where 0.25 was allowed and predicting no change gives 0.44. That supports a large change's direction, and not its size. The other quantities are unchecked. Measured with Sc alone, in other stacks: −0.05 V for a whole film of its oxide, with fixed charge taken out (Adachi et al., ECS Transactions 11(4), 157, 2007).", "limits": "There is no silicon channel, gate metal or fixed charge, and the layer was put at the interface by hand. The potentials have no explicit long-range electrostatics. PET-MAD's energies favour large dipoles more than r²SCAN's do, so it probably exaggerates differences between layers. The slab's free faces can set its gap. The melt's height is fixed by an assumed volume for each oxide, which the added thickness mostly repeats.", "note": "This is one small glass. Its step scatters from glass to glass by 0.6 to 1.2 V, depending on the layer, so only the mean of many is a prediction. A state's shares are as the DFT code divides it among the atoms, and another division would give other shares.", "zero_of_the_shifts": "The blank only adds HfO₂ to HfO₂, which should shift nothing, yet its vacuum step lies 0.26 ± 0.05 V from that of the stack with no layer, for an unknown cause. So the zero of these shifts is unsure by about that much, and those from the blank were mostly more negative than the measured ones. This layer's mean shift is negative from the blank and positive from the stack with no layer, so the calculation doesn't show which way it moves a threshold.", "threshold_shift_of_all_cells_V": {"mean": -0.131, "standard_error": 0.081, "cells": 126, "mean_from_the_stack_with_no_layer": 0.129}, "r2SCAN": {"vacuum_step_hafnia_less_silica_eV": -2.146, "slab_gap_eV": 4.066, "highest_filled_state_shares": {"O": 0.94, "Si": 0.02, "Hf": 0.0, "Sc": 0.04, "Ta": 0.0}, "lowest_empty_state_shares": {"O": 0.4, "Si": 0.0, "Hf": 0.15, "Sc": 0.06, "Ta": 0.38}, "threshold_shift_V": 0.24, "largest_force_left_eV_per_angstrom": 0.102, "dopants": {"Sc": {"effective_coordination_number": 4.92, "oxygen_bond_angstrom": 2.081, "share_of_its_oxygens_on_Si": 0.36, "share_of_its_oxygens_on_Hf": 0.48}, "Ta": {"effective_coordination_number": 6.15, "oxygen_bond_angstrom": 2.006, "share_of_its_oxygens_on_Si": 0.3, "share_of_its_oxygens_on_Hf": 0.4}}, "Si_O_Si_bridges": 44, "oxygens_on_one_Si": 9, "O_O_bonds": 0}, "structure_from_the_learned_potentials": {"cell_angstrom": [10.5, 10.5, 29.0], "elements": "O O O O O Si O Si O O O O Si O Si O Si O Si O O O O Si O Si Si Si O Si O O O Si O Si Si O Si Si O O Si O O Si O Si O O O O O O O Si Si O O O O Si O O O O O O Si O O Si O Hf O O O O Hf Hf O O Hf O O Hf O O Hf O Hf O O O O O Hf O Hf O O O O O O O Hf O O O Hf Hf Hf O O Hf O Hf Hf O O O Hf Hf Hf O O O O O O Hf Hf Hf O O Hf O O O O O O Hf O O Sc O O O O Sc O O Sc O Ta Ta Sc O O O O O Sc Sc", "tags": "0001011101010110011000000001011011100000001011011100110001011111101111011222212112112211212122221211222212212112211212122211112221121112111112121111111111111111111111", "positions_angstrom": [[1.98, 3.914, 7.939], [7.871, 2.614, 8.057], [5.545, 5.747, 6.561], [5.502, 8.31, 10.507], [4.013, 0.08, 5.981], [0.431, 0.401, 11.77], [4.814, 5.167, 10.533], [0.792, 5.354, 11.625], [9.98, 6.447, 5.179], [0.527, 9.449, 12.549], [4.756, 4.007, 8.329], [7.176, 0.409, 11.896], [0.583, 4.335, 8.669], [7.435, 9.707, 9.569], [4.143, 8.526, 11.373], [0.914, 9.46, 8.919], [7.845, 2.907, 6.442], [0.414, 1.565, 12.939], [2.202, 10.267, 9.517], [8.814, 4.104, 5.921], [8.344, 1.584, 5.607], [6.611, 7.559, 8.238], [1.002, 4.284, 5.526], [5.262, 9.753, 6.597], [1.362, 9.98, 6.405], [8.335, 0.04, 6.129], [10.143, 5.045, 6.02], [10.013, 8.146, 12.531], [5.351, 8.254, 5.974], [4.957, 3.19, 13.878], [1.038, 3.792, 14.523], [2.798, 0.661, 8.233], [0.343, 6.883, 11.948], [8.208, 9.978, 10.973], [1.91, 2.586, 16.712], [9.176, 7.733, 5.818], [5.084, 4.227, 6.759], [10.095, 8.07, 7.115], [2.203, 3.553, 6.351], [0.196, 9.522, 7.47], [6.27, 3.27, 6.191], [4.989, 9.603, 8.184], [6.986, 2.117, 11.811], [9.394, 0.018, 7.384], [9.608, 0.279, 10.849], [5.741, 4.087, 9.728], [2.123, 1.965, 6.046], [3.909, 5.435, 11.856], [8.675, 8.573, 11.674], [7.369, 4.471, 9.512], [6.756, 10.362, 6.468], [8.835, 9.25, 5.2], [3.787, 7.051, 11.984], [4.363, 9.521, 12.596], [10.26, 2.956, 8.842], [2.582, 0.539, 6.633], [6.294, 7.138, 6.691], [3.108, 9.138, 10.252], [7.734, 7.048, 6.01], [4.666, 4.571, 13.027], [8.296, 2.393, 10.72], [8.29, 8.173, 15.078], [8.016, 2.712, 13.066], [2.342, 4.974, 11.935], [1.667, 0.7, 10.754], [10.331, 5.324, 7.622], [5.853, 2.776, 10.728], [0.667, 5.16, 10.029], [8.54, 3.186, 9.37], [5.811, 3.651, 15.187], [3.7, 4.014, 5.943], [6.124, 8.824, 9.128], [5.35, 2.464, 20.179], [1.802, 7.407, 22.293], [5.3, 0.724, 23.821], [0.052, 1.037, 21.994], [5.299, 3.531, 23.758], [8.788, 5.053, 19.89], [8.803, 2.157, 22.288], [5.377, 1.318, 18.527], [1.868, 2.447, 19.912], [1.8, 0.724, 23.816], [3.531, 4.059, 19.702], [4.147, 3.048, 18.016], [5.304, 8.784, 23.767], [5.303, 7.408, 22.297], [5.276, 7.743, 20.211], [0.007, 0.068, 18.058], [3.553, 10.073, 23.392], [4.177, 8.255, 17.998], [0.054, 10.075, 23.39], [7.167, 5.211, 17.996], [3.552, 1.038, 22.0], [8.802, 5.972, 23.818], [5.297, 5.97, 23.82], [7.056, 8.816, 21.815], [1.713, 1.24, 18.27], [0.052, 6.29, 21.998], [7.054, 3.888, 19.686], [5.381, 5.028, 19.862], [1.8, 5.971, 23.814], [3.552, 6.291, 21.998], [1.798, 3.531, 23.753], [7.051, 6.292, 22.005], [4.824, 10.331, 15.408], [3.545, 3.561, 21.803], [0.049, 4.82, 23.383], [5.264, 10.319, 19.965], [0.052, 8.811, 21.812], [1.831, 7.71, 19.946], [10.453, 3.921, 19.702], [3.548, 4.821, 23.384], [5.301, 2.157, 22.291], [8.791, 2.424, 20.149], [3.474, 5.688, 18.435], [7.053, 10.074, 23.396], [3.564, 0.326, 18.072], [1.801, 2.156, 22.285], [6.993, 9.146, 19.738], [1.805, 8.782, 23.762], [8.801, 3.533, 23.757], [0.047, 3.562, 21.8], [1.632, 6.496, 18.033], [5.337, 6.536, 18.351], [0.079, 9.099, 19.737], [7.013, 0.086, 18.189], [7.05, 3.565, 21.805], [7.052, 1.042, 22.007], [8.804, 8.783, 23.77], [1.899, 5.088, 16.514], [7.102, 2.542, 18.165], [7.05, 4.822, 23.389], [8.692, 6.594, 18.398], [3.59, 9.147, 19.708], [10.28, 2.682, 18.052], [8.807, 0.725, 23.818], [8.712, 1.184, 18.514], [1.612, 4.972, 19.746], [1.934, 7.937, 16.637], [8.97, 9.32, 15.996], [8.097, 6.813, 16.018], [3.561, 8.815, 21.811], [1.794, 10.233, 19.806], [8.803, 7.41, 22.298], [8.818, 7.701, 20.156], [5.681, 1.971, 13.061], [7.024, 5.064, 15.96], [8.816, 10.239, 19.937], [10.3, 5.262, 17.8], [1.806, 0.04, 15.947], [3.565, 2.746, 14.611], [0.34, 9.209, 16.425], [7.01, 8.694, 14.276], [5.147, 5.761, 16.466], [3.509, 9.419, 16.404], [9.547, 7.776, 14.037], [9.716, 3.121, 13.751], [0.355, 3.849, 16.337], [1.757, 1.738, 14.785], [10.206, 2.022, 15.385], [9.103, 4.239, 15.314], [7.037, 7.784, 18.286], [10.352, 7.859, 18.11], [10.237, 4.353, 12.368], [5.787, 10.183, 13.731], [3.791, 4.147, 16.33]]}, "structure_after_r2SCAN": {"cell_angstrom": [10.5, 10.5, 29.0], "elements": "O O O O O Si O Si O O O O Si O Si O Si O Si O O O O Si O Si Si Si O Si O O O Si O Si Si O Si Si O O Si O O Si O Si O O O O O O O Si Si O O O O Si O O O O O O Si O O Si O Hf O O O O Hf Hf O O Hf O O Hf O O Hf O Hf O O O O O Hf O Hf O O O O O O O Hf O O O Hf Hf Hf O O Hf O Hf Hf O O O Hf Hf Hf O O O O O O Hf Hf Hf O O Hf O O O O O O Hf O O Sc O O O O Sc O O Sc O Ta Ta Sc O O O O O Sc Sc", "tags": "0001011101010110011000000001011011100000001011011100110001011111101111011222212112112211212122221211222212212112211212122211112221121112111112121111111111111111111111", "positions_angstrom": [[1.98, 3.914, 7.939], [7.871, 2.614, 8.057], [5.545, 5.747, 6.561], [5.533, 8.456, 10.543], [4.013, 0.08, 5.981], [0.408, 0.584, 11.586], [4.87, 5.307, 10.44], [0.845, 5.523, 11.525], [9.98, 6.447, 5.179], [0.583, 9.673, 12.414], [4.756, 4.007, 8.329], [7.198, 0.501, 11.799], [0.583, 4.335, 8.669], [7.455, 9.74, 9.488], [4.155, 8.642, 11.388], [0.914, 9.46, 8.919], [7.845, 2.907, 6.442], [0.319, 1.793, 12.687], [2.201, 10.292, 9.492], [8.814, 4.104, 5.921], [8.344, 1.584, 5.607], [6.611, 7.559, 8.238], [1.002, 4.284, 5.526], [5.262, 9.753, 6.597], [1.362, 9.98, 6.405], [8.335, 0.04, 6.129], [10.143, 5.045, 6.02], [10.123, 8.342, 12.429], [5.351, 8.254, 5.974], [5.001, 3.31, 13.732], [0.99, 4.045, 14.156], [2.798, 0.661, 8.233], [0.46, 7.064, 11.896], [8.229, 10.057, 10.869], [1.881, 2.977, 16.364], [9.176, 7.733, 5.818], [5.084, 4.227, 6.759], [10.095, 8.07, 7.115], [2.203, 3.553, 6.351], [0.196, 9.522, 7.47], [6.27, 3.27, 6.191], [4.989, 9.603, 8.184], [6.972, 2.212, 11.707], [9.394, 0.018, 7.384], [9.607, 0.374, 10.661], [5.765, 4.173, 9.667], [2.123, 1.965, 6.046], [3.961, 5.562, 11.76], [8.753, 8.682, 11.595], [7.397, 4.539, 9.447], [6.756, 10.362, 6.468], [8.835, 9.25, 5.2], [3.846, 7.16, 11.984], [4.306, 9.649, 12.621], [10.26, 2.956, 8.842], [2.582, 0.539, 6.633], [6.294, 7.138, 6.691], [3.09, 9.191, 10.275], [7.734, 7.048, 6.01], [4.772, 4.71, 12.896], [8.315, 2.478, 10.691], [8.301, 8.481, 14.883], [7.879, 2.905, 12.971], [2.389, 5.103, 11.848], [1.685, 0.842, 10.634], [10.331, 5.324, 7.622], [5.848, 2.853, 10.638], [0.744, 5.273, 9.944], [8.55, 3.244, 9.329], [5.839, 3.792, 15.034], [3.7, 4.014, 5.943], [6.134, 8.846, 9.111], [5.339, 2.825, 19.703], [1.786, 7.81, 21.827], [5.284, 1.127, 23.355], [0.036, 1.44, 21.528], [5.283, 3.934, 23.293], [8.748, 5.438, 19.453], [8.787, 2.56, 21.822], [5.357, 1.662, 18.017], [1.85, 2.828, 19.492], [1.784, 1.127, 23.35], [3.51, 4.408, 19.243], [4.121, 3.379, 17.576], [5.287, 9.187, 23.301], [5.287, 7.811, 21.832], [5.24, 8.127, 19.748], [0.01, 0.434, 17.602], [3.537, 10.476, 22.926], [4.094, 8.574, 17.555], [0.038, 10.478, 22.924], [7.112, 5.571, 17.587], [3.535, 1.442, 21.535], [8.786, 6.375, 23.352], [5.281, 6.374, 23.355], [7.04, 9.219, 21.35], [1.688, 1.597, 17.868], [0.036, 6.694, 21.533], [7.018, 4.241, 19.228], [5.333, 5.406, 19.418], [1.784, 6.374, 23.348], [3.535, 6.694, 21.532], [1.782, 3.934, 23.288], [7.035, 6.695, 21.54], [5.012, 10.718, 15.307], [3.529, 3.964, 21.338], [0.033, 5.223, 22.917], [5.242, 10.697, 19.48], [0.035, 9.214, 21.347], [1.828, 8.086, 19.478], [10.424, 4.332, 19.268], [3.532, 5.224, 22.919], [5.284, 2.56, 21.826], [8.766, 2.808, 19.691], [3.463, 5.952, 17.855], [7.037, 10.477, 22.931], [3.504, 0.654, 17.657], [1.784, 2.559, 21.819], [6.974, 9.536, 19.271], [1.789, 9.185, 23.296], [8.784, 3.936, 23.291], [0.031, 3.965, 21.334], [1.618, 6.879, 17.566], [5.305, 6.895, 17.913], [0.049, 9.481, 19.261], [7.008, 0.45, 17.736], [7.034, 3.968, 21.34], [7.036, 1.445, 21.541], [8.787, 9.186, 23.304], [1.83, 5.49, 16.021], [7.09, 2.906, 17.701], [7.034, 5.225, 22.924], [8.667, 6.968, 17.946], [3.555, 9.53, 19.252], [10.244, 3.078, 17.644], [8.79, 1.128, 23.352], [8.699, 1.553, 18.04], [1.615, 5.353, 19.296], [1.903, 8.306, 16.17], [8.846, 9.724, 15.757], [8.18, 7.108, 15.791], [3.544, 9.218, 21.345], [1.757, 10.616, 19.41], [8.787, 7.813, 21.832], [8.801, 8.108, 19.693], [5.64, 2.039, 12.929], [6.993, 5.352, 15.584], [8.805, 10.633, 19.475], [10.299, 5.642, 17.408], [1.802, 0.387, 15.514], [3.552, 2.988, 14.378], [0.307, 9.546, 15.911], [7.027, 8.825, 14.004], [5.176, 6.147, 15.978], [3.493, 9.775, 15.978], [9.709, 8.142, 13.995], [9.631, 3.335, 13.484], [0.325, 4.214, 15.971], [1.736, 2.09, 14.441], [10.159, 2.324, 15.115], [9.066, 4.567, 14.982], [6.984, 8.152, 17.851], [10.342, 8.228, 17.646], [10.149, 4.594, 12.141], [5.838, 10.382, 13.583], [3.745, 4.573, 15.971]]}, "run_times": ["melt and quench of 2 cells with the learned potential PET-MAD, 64 runs (166 atoms): 2,144 to 5,477 s each on 4 vCPUs (AMD EPYC, Intel Xeon).", "r²SCAN relaxation, 127 runs (166 atoms): 121 to 1,001 s each on 16 vCPUs (AMD EPYC, Intel Xeon).", "HSE06 single point, 4 runs (166 atoms): 422 to 528 s each on 16 vCPUs (AMD EPYC)."]}